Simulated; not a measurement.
{"formula": "Au5Zn2In", "space_group": "Cmmm", "property": "band gap", "method": {"name": "HSE06, without phonons or spin–orbit coupling", "program": "dft", "known_error": "In our tests HSE06 closed several narrow gaps, of up to 0.3 eV, and an optical one of 0.75 eV. A zero can also be false where the real crystal has a lower symmetry."}, "structure": {"cell": {"a": 7.362, "b": 8.545, "c": 8.754}, "sites": [["Au", "4g", 0.3, 0, 0], ["Au", "4h", 0.303, 0, 0.5], ["Au", "4k", 0, 0, 0.2266], ["Au", "8m", 0.25, 0.25, 0.2349], ["Zn", "4i", 0, 0.2201, 0], ["Zn", "4l", 0, 0.5, 0.2462], ["In", "4j", 0, 0.207, 0.5]], "relaxed_in": "r²SCAN", "starting_structure": "a calculated one from the Alexandria database"}, "values": {"band_gap_eV": 0.0, "band_gap_with_spin_orbit_eV": null}, "ground_state": {"method": "r²SCAN", "program": "dft", "energy_above_hull_meV_per_atom": 34, "band_gap_eV": 0.0, "band_gap_with_spin_orbit_eV": 0.0, "magnetic_order": "none"}, "notes_on_the_results": {"notes": ["HSE06 with spin–orbit coupling wasn't run, since so plain a metal would have no gap with it either."]}, "run_times": {"this_property": ["HSE06 single point with band energies (16 atoms, 75 k-points, bands at 13 k-points): 2.2 min on 16 vCPUs (Intel Xeon)."]}}